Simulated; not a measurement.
{"formula": "Y2ScZn6", "space_group": "P6/mmm", "property": "electric field gradients and quadrupole couplings", "method": {"name": "r²SCAN", "program": "dft", "known_error": "In our tests on 74 crystals, 83 quadrupole couplings of various elements lay typically 10% from the measured ones, and within 25% four times in five, though small ones can be far off."}, "notes": ["The gradients are for atoms at rest. Vzz is the tensor's principal value of largest size. A coupling is the size of eQVzz/h, for the isotope's tabulated quadrupole moment Q (Stone, IAEA, INDC(NDS)-0833, 2021)."], "caution": "Some of these results are doubtful; see the notes after them.", "structure": {"cell": {"a": 7.589, "c": 3.436}, "sites": [["Y", "2c", "1/3", "2/3", 0], ["Sc", "1a", 0, 0, 0], ["Zn", "6k", 0.3281, 0, 0.5]], "relaxed_in": "r²SCAN", "starting_structure": "a calculated one from the Alexandria database"}, "values": {"sites": {"Y": {"Vzz_1e21_V_per_m2": -2.99, "asymmetry": 0.0}, "Sc": {"Vzz_1e21_V_per_m2": -1.61, "asymmetry": 0.0, "Vzz_axis": "along c", "isotope": "45Sc", "quadrupole_coupling_size_MHz": 8.59, "highest_NQR_line_MHz": 1.84}, "Zn": {"Vzz_1e21_V_per_m2": 7.66, "asymmetry": 0.22, "isotope": "67Zn", "quadrupole_coupling_size_MHz": 22.6, "highest_NQR_line_MHz": 6.71}}}, "ground_state": {"method": "r²SCAN", "program": "dft", "energy_above_hull_meV_per_atom": 31, "magnetic_order": "none"}, "notes_on_the_results": {"notes": ["At Y and Zn, a coarser mesh of k-points may change the gradient by up to a quarter, or by 0.04 × 10²¹ V/m² where it is small."]}, "run_times": {"this_property": ["r²SCAN single point with electric field gradients (9 atoms, 2,904 k-points): 13 s on 16 vCPUs (AMD EPYC).", "r²SCAN single point with electric field gradients (9 atoms, 1,539 k-points): 25 s on 4 vCPUs (AMD EPYC).", "Together these used 5.1 vCPU-minutes."]}}